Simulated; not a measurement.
{"formula": "PdPu2N2", "space_group": "I4/mmm", "property": "band gap", "method": {"name": "HSE06, without phonons or spin–orbit coupling", "program": "dft", "known_error": "In our tests HSE06 left no gap in two magnets that are measured to have one of about 1 eV or more."}, "notes": ["The calculation keeps the crystal's symmetry, so it could miss a gap that needs orbitals or charges to order, or atoms to pair.", "The remaining notes are on the crystal's structure and ground state.", "A partly filled 5f shell has several states in r²SCAN, and a calculation can end in one that is up to 0.1 eV per atom above the lowest, with another gap and another ranking of the magnetic orders. In our tests, r²SCAN's volumes for metals with moments on plutonium ran from 6% too small to 10% too large.", "The ground state's moments on plutonium are the spins alone, without the orbital moments that spin–orbit coupling brings. The real moments on plutonium, and their order, may be quite different, and in many such metals they vanish.", "DFT can miss strong correlation in the 5f bands of plutonium, so the real states at the Fermi level may be quite different.", "r²SCAN can give a metal moments that are too large, or that the real one lacks, and can choose the wrong order."], "caution": "The crystal's structure or ground state is in some doubt; see the notes after the results.", "structure": {"cell": {"a": 3.532, "c": 12.719}, "sites": [["Pd", "2a", 0, 0, 0], ["Pu", "4e", 0, 0, 0.3471], ["N", "4e", 0, 0, 0.1654]], "relaxed_in": "r²SCAN", "starting_structure": "a calculated one, made by putting other elements into a structure from the Materials Project or the Crystallography Open Database and relaxing it with the learned potential PET-OMat"}, "values": {"band_gap_eV": 0.0}, "ground_state": {"method": "r²SCAN", "program": "dft", "energy_above_hull_meV_per_atom": 0, "band_gap_eV": 0.0, "band_gap_with_spin_orbit_eV": 0.0, "magnetic_order": "antiferromagnetic", "kind_of_order_is_decided_in_this_method": false}, "notes_on_the_results": {"notes": ["The valence and conduction bands overlap, by at least 0.24 eV.", "The remaining notes are on the crystal's structure and ground state.", "The magnetic order is undecided, since the lowest states are too close to rank with confidence.", "The ground state's bands, in r²SCAN, touch or overlap only slightly, and that functional can close a real gap.", "Spin–orbit coupling takes the ground state's density of states at the Fermi level from 0.19 to 0.26 per eV per atom."]}, "run_times": {"this_property": ["HSE06 single point with band energies, 2 runs (5 atoms, 243 k-points, bands at 6 k-points, spin-polarised): 83 s to 3.1 min each on 16 vCPUs.", "PBEsol+U single point, 3 runs (5 atoms, 32 k-points, spin-polarised): 9 to 12 s each on 4 vCPUs (Intel Xeon), summing to 32 s.", "PBEsol+U search for the lowest filling of the orbitals (5 atoms, 32 k-points, spin-polarised, light settings): 33 s on 4 vCPUs (Intel Xeon).", "Together these used 76 vCPU-minutes."]}}